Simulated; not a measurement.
{"formula": "RbTl2Zn2F7", "space_group": "I4/mmm", "property": "orbital make-up of the electronic states", "method": {"name": "r²SCAN, with Löwdin's projections of the states", "program": "our DFT code", "known_error": "In our tests on 61 crystals, our DFT code and VASP agreed within 0.05 eV on a centre and 1 point on a share nine times in ten, but another choice of orbitals often changes a share by 10 to 60% of itself, and typically moves a centre by 0.1 eV, or by 0.3 for an early metal's d and 0.7 for a metal's p."}, "notes": ["Our DFT code projects the states on free atoms' orbitals, made orthogonal by Löwdin's method, and our own script averages over energy, so counts and shares are approximate.", "A shell's centre is the mean energy of the middle 80% of its filled states, over all its element's atoms, and its marks are the means around their 10% and 90% points. Its count includes its share of the bonds, so a formally empty shell has one too.", "What a shell has below the lowest energy that is counted, as in the 2s bands of N, O and F, is left out, so its count can be short.", "In our tests against measurement (in arXiv:1505.05245 and arXiv:2007.11150), r²SCAN put the d states of Zn and Cd 1.6 to 3.2 eV too high.", "Energies are from the valence-band top, and states are counted down to −12 eV, or −17 for Rb 4p, Tl 6s and Zn 3d. A shell may have gaps between its marks, so its centre is a mean and needn't be a level. Weight in a distant band can pull a mark far out, and the centre too.", "The shares of the highest filled and the lowest empty state are means over any states that are degenerate with them. Those within 0.3 eV can differ, since a flatter band nearby can outweigh that state.", "The rest of the states lies in shells that aren't named, such as most elements' outer s, or in no orbital, as between the atoms. Most metals' empty p shells aren't projected on, so their neighbours' counts and shares take in part of that weight.", "These states are calculated without spin–orbit coupling, which would split Rb 4p and Tl 6p.", "The remaining notes are on the crystal's structure and ground state.", "Without spin–orbit coupling, the gap in r²SCAN of a halide of Tl or Pb is typically about 10% too narrow.", "With spin–orbit coupling a gap in r²SCAN is usually too narrow, so it needn't be nearer the real one than the gap without."], "structure": {"cell": {"a": 4.105, "c": 22.164}, "sites": [["Rb", "2a", 0, 0, 0], ["Tl", "4e", 0, 0, 0.1857], ["Zn", "4e", 0, 0, 0.4071], ["F", "2b", 0, 0, 0.5], ["F", "4e", 0, 0, 0.3174], ["F", "8g", 0, 0.5, 0.0926]], "relaxed_in": "r²SCAN", "starting_structure": "a calculated one, made by putting other elements into a structure from the Materials Project or the Crystallography Open Database and relaxing it with the learned potential PET-OMat"}, "values": {"filled_shells": {"Rb 4p": {"electrons_per_atom": 6.0, "centre_eV": -8.0, "lower_mark_eV": -8.2, "upper_mark_eV": -7.2}, "Tl 6s": {"electrons_per_atom": 1.8, "centre_eV": -2.13, "lower_mark_eV": -4.7, "upper_mark_eV": -0.2}, "Tl 6p": {"electrons_per_atom": 0.5, "centre_eV": -3.0, "lower_mark_eV": -4.7, "upper_mark_eV": -1.4}, "Zn 3d": {"electrons_per_atom": 10.0, "centre_eV": -3.55, "lower_mark_eV": -5.0, "upper_mark_eV": -1.5}, "F 2p": {"electrons_per_atom": 5.7, "centre_eV": -2.75, "lower_mark_eV": -5.0, "upper_mark_eV": -1.2}}, "shares_within_0.3_eV_of_the_valence_band_top_percent": {"F 2p": 51, "Tl 6s": 37, "Zn 3d": 11, "Tl 6p": 1, "the rest": 1}, "shares_within_0.3_eV_of_the_conduction_band_bottom_percent": {"Tl 6p": 80, "F 2p": 7, "Tl 6s": 3, "the rest": 10}, "shares_of_the_highest_filled_state_percent": {"F 2p": 52, "Tl 6s": 39, "Zn 3d": 8, "Tl 6p": 1, "the rest": 1}, "shares_of_the_lowest_empty_state_percent": {"Tl 6p": 80, "F 2p": 7, "Tl 6s": 1, "the rest": 11}}, "ground_state": {"method": "r²SCAN", "program": "our DFT code", "energy_above_hull_meV_per_atom": 0, "magnetic_order": "none"}, "notes_on_the_results": {"notes": ["The highest energy at which Rb 4p holds most of the states is −7.76 eV, and the next band begins 1.70 eV above that."]}, "run_times": {"this_property": ["Our DFT code, r²SCAN single point with density of states (12 atoms, 6×6×6 k-mesh, 14×14×14 k-mesh for the density of states): 36 s on 16 vCPUs (Intel Xeon)."]}}